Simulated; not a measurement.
{"material": "Au(111) on PbWO₄(001) (scheelite structure)", "family": "metal films on oxides and halides", "design": {"metal": "Au(111)", "substrate": "PbWO4(001)"}, "interface": "Au(111) on PbWO₄(001) (scheelite structure)", "metal_structure": "fcc", "model": "A clean film on a clean face, at 0 K. It is strained to a common cell with at least six of its atoms to a layer, and never to a smaller one or a multiple of that, even where the two lattices match, so it usually meets the face at many different sites. The work of adhesion is the work to part them, or twice the metal's surface energy if that is less. The contact angle follows from it by the Young–Dupré equation.", "method": "r²SCAN+rVV10 with PAW at 450 eV, in the DFT code. The learned potential PET-MAD searched for the face's reconstruction and the film's placing, and DFT relaxed the lowest that it found, with the ceramic's lower half held and the film's outer layers rigid. There is no dipole correction. Each material's crystal and surface energy, and an insulator's band edges, were calculated once beforehand, and aren't among this design's timed runs.", "check_against_measurements": {"summary": "The work of adhesion was compared with published wetting, mostly read at second hand (Harding 1970, Ogino 1973, Li 1992, Gladkikh 2015, and others). Nearly all is of liquid drops, whose works were divided by 0.78, the median ratio of the liquids' measured tensions to the calculated surface energies. On 46 pairs, changes were 0.73 J/m² off, against 0.84 for predicting none, but changes of substrate alone were no better than predicting none, and Fe, Co and Ni on silica came out about 1 J/m² too low. So the least change is supported only for a change of metal. A single contact angle, fitted to all pairs, does better, at 0.60. Pairs that reacted in the laboratory were left out, though some are allowed here, such as Ti on MgO. The angle was not scored, and the height and the barrier are unchecked. Three pairs that were found later, on Y₂O₃ and BaTiO₃, were missed by 0.4 to 0.6 J/m², and leave those figures nearly as they are. Only 16 of the listed crystals were compared, so the rest are unchecked, as are films of Sb, Bi and compounds.", "properties": {"work of adhesion": {"bar": "missed, with an error in a change of 0.73 J/m² where at most 0.45 was allowed, and 73% of signs right where 80% were needed", "least_change_taken_as_resolved": "0.8 J/m²"}}, "failed": {"a work of adhesion's change between two substrates": "an error in a change of 0.68 J/m², against a bar of 0.45 and 0.60 for predicting no change"}}, "known_limit": "The work to part is the strained film's, while the metal's surface energy is the unstrained one. The contact angle, the cap on the work of adhesion and any interface energy therefore mix the two, and may be biased where the strain changes the film's area by over 5%, as it does in this cell. The size of that bias wasn't calculated.", "warnings": ["There is no Hubbard U, and no spin unless the metal is a magnet, so electrons that pass to the oxide's cations are poorly described.", "There is no spin–orbit coupling, which weakens the bonds of metallic bismuth, and lowers the conduction edge of a compound of lead or bismuth."], "work_of_adhesion_J_per_m2": 0.53, "work_to_part_J_per_m2": 0.53, "work_to_part_before_sides_relax_J_per_m2": 0.59, "work_to_part_by_PET_MAD_J_per_m2": 0.17, "given_back_as_sides_relax_J_per_m2": {"film": 0.01, "ceramic": 0.05}, "contact_angle_degrees": 124, "metal_surface_energy_J_per_m2": 1.22, "ceramic_surface_energy_mean_of_both_faces_J_per_m2": 0.52, "first_layer_above_highest_ceramic_atom_angstrom": 2.4, "first_layer_to_nearest_ceramic_atom": {"Au–O": {"least_angstrom": 2.53, "mean_angstrom": 2.96, "film_atoms": 15, "film_atoms_near_the_least": 7, "near_means_within_angstrom": 0.35}, "Au–Pb": {"least_angstrom": 3.26, "mean_angstrom": 3.9, "film_atoms": 15, "film_atoms_near_the_least": 3, "near_means_within_angstrom": 0.35}, "Au–W": {"least_angstrom": 3.67, "mean_angstrom": 4.17, "film_atoms": 15, "film_atoms_near_the_least": 7, "near_means_within_angstrom": 0.35}}, "in_the_top_angstrom_of_a_cell_of_the_bare_face": "2 O and 1 Pb", "area_angstrom2": 118.9, "film_principal_strains": [0.0638, 0.0236], "angle_as_laid_between_film_shortest_in_plane_bond_and_face_shortest_repeat_degrees": 14.0, "k_mesh": [3, 3, 1], "electron_barrier_with_HSE06_edges_eV": 1.76, "ceramic_HSE06_gap_on_its_mesh_eV": 4.36, "barrier_range_over_the_middle_atoms_eV": 0.4, "barrier_definition": "The bulk's HSE06 conduction edge, lined up on the electrostatic potential at the slab's middle atoms, less the slab's r²SCAN+rVV10 Fermi level. The range is the span of those atoms' line-ups. That span is between single sites of a thin, relaxed slab, and isn't the mean's error. In 173 test designs the innermost atoms alone moved the mean by at most about 0.25 eV.", "bulk_HSE06_and_r2SCAN_edges_seconds_on_16_CPUs": 376, "crystals": ["PbWO₄ is indexed in I41/a, with a = 5.452 Å, c = 11.933 Å, as DFT relaxed it. It started from the Crystallography Open Database's entry 9009813, which PET-MAD relaxed first."], "structure_relaxed_by_PET_MAD": {"cell_angstrom": [[10.905, 0.0, 0.0], [0.0, 10.905, 0.0], [0.0, 0.0, 31.145]], "elements": ["O", "O", "O", "O", "O", "O", "O", "O", "Pb", "Pb", "Pb", "Pb", "W", "W", "W", "W", "O", "O", "O", "O", "O", "O", "O", "O", "O", "O", "O", "O", "O", "O", "O", "O", "Pb", "Pb", "Pb", "Pb", "W", "W", "W", "W", "O", "O", "O", "O", "O", "O", "O", "O", "O", "O", "O", "O", "O", "O", "O", "O", "Pb", "Pb", "Pb", "Pb", "W", "W", "W", "W", "O", "O", "O", "O", "O", "O", "O", "O", "O", "O", "O", "O", "O", "O", "O", "O", "Pb", "Pb", "Pb", "Pb", "W", "W", "W", "W", "O", "O", "O", "O", "O", "O", "O", "O", "Au", "Au", "Au", "Au", "Au", "Au", "Au", "Au", "Au", "Au", "Au", "Au", "Au", "Au", "Au", "Au", "Au", "Au", "Au", "Au", "Au", "Au", "Au", "Au", "Au", "Au", "Au", "Au", "Au", "Au", "Au", "Au", "Au", "Au", "Au", "Au", "Au", "Au", "Au", "Au", "Au", "Au", "Au", "Au", "Au", "Au", "Au", "Au", "Au", "Au", "Au", "Au", "Au", "Au", "Au", "Au", "Au", "Au", "Au", "Au"], "positions_angstrom": [[0.745, 4.11, 5.5], [0.745, 9.562, 5.5], [6.197, 4.11, 5.5], [6.197, 9.562, 5.5], [4.527, 1.806, 5.535], [4.527, 7.258, 5.535], [9.979, 1.806, 5.535], [9.979, 7.258, 5.535], [2.811, 0.134, 6.462], [2.811, 5.586, 6.462], [8.264, 0.134, 6.462], [8.264, 5.586, 6.462], [0.048, 2.879, 6.525], [0.048, 8.331, 6.525], [5.5, 2.879, 6.525], [5.5, 8.331, 6.525], [1.441, 1.945, 7.264], [1.441, 7.398, 7.264], [6.894, 1.945, 7.264], [6.894, 7.398, 7.264], [4.336, 3.741, 7.633], [4.336, 9.194, 7.633], [9.789, 3.741, 7.633], [9.789, 9.194, 7.633], [4.264, 0.895, 8.341], [4.264, 6.348, 8.341], [9.716, 0.895, 8.341], [9.716, 6.348, 8.341], [1.381, 4.74, 8.387], [1.381, 10.192, 8.387], [6.834, 4.74, 8.387], [6.834, 10.192, 8.387], [2.777, 2.765, 9.351], [2.777, 8.217, 9.351], [8.23, 2.765, 9.351], [8.23, 8.217, 9.351], [0.021, 10.901, 9.331], [0.021, 5.448, 9.331], [5.473, 10.901, 9.331], [5.473, 5.448, 9.331], [0.785, 1.264, 10.332], [0.785, 6.716, 10.332], [6.237, 1.264, 10.332], [6.237, 6.716, 10.332], [4.668, 4.189, 10.332], [4.668, 9.641, 10.332], [10.12, 4.189, 10.332], [10.12, 9.641, 10.332], [3.487, 1.187, 11.557], [3.479, 6.677, 11.475], [8.945, 1.244, 11.454], [8.944, 6.664, 11.573], [1.964, 4.237, 11.441], [1.956, 9.702, 11.5], [7.412, 4.237, 11.513], [7.416, 9.672, 11.438], [0.046, 2.746, 12.329], [0.028, 8.206, 12.338], [5.485, 2.734, 12.33], [5.496, 8.197, 12.328], [2.722, 10.88, 12.589], [2.724, 5.449, 12.497], [8.187, 10.908, 12.463], [8.176, 5.434, 12.582], [1.484, 0.939, 13.519], [1.473, 6.355, 13.449], [6.947, 0.875, 13.444], [6.941, 6.343, 13.55], [4.063, 4.66, 13.428], [4.073, 10.063, 13.503], [9.487, 4.632, 13.545], [9.497, 10.142, 13.435], [4.056, 1.837, 14.424], [4.122, 7.342, 14.387], [9.648, 1.968, 14.452], [9.536, 7.372, 14.518], [1.514, 3.713, 14.181], [1.595, 9.254, 14.202], [6.993, 3.697, 14.265], [6.911, 9.099, 14.233], [-0.023, 0.07, 15.374], [0.134, 5.619, 15.387], [5.569, 0.125, 15.368], [5.411, 5.462, 15.338], [2.66, 2.724, 15.18], [2.873, 8.393, 15.174], [8.336, 2.951, 15.234], [8.097, 8.198, 15.262], [1.726, 1.635, 16.219], [1.962, 7.327, 16.244], [7.539, 1.811, 16.315], [7.207, 7.067, 16.307], [3.387, 3.898, 16.276], [3.685, 9.547, 16.243], [9.037, 4.188, 16.297], [8.719, 9.445, 16.334], [11.237, 13.334, 18.734], [8.359, 12.558, 18.733], [16.281, 11.893, 18.7], [13.426, 11.164, 18.74], [11.946, 16.215, 18.712], [9.057, 15.515, 18.719], [6.132, 14.82, 18.741], [14.184, 14.105, 18.761], [12.649, 19.158, 18.743], [9.84, 18.4, 18.745], [6.871, 17.695, 18.717], [14.9, 17.017, 18.74], [10.567, 10.445, 18.691], [7.582, 20.646, 18.747], [15.601, 19.907, 18.745], [12.916, 12.843, 21.011], [9.989, 12.083, 21.001], [7.074, 11.378, 21.011], [15.084, 10.652, 21.023], [13.628, 15.749, 21.014], [10.712, 15.0, 21.008], [7.824, 14.266, 20.998], [15.822, 13.553, 21.019], [14.351, 18.654, 21.013], [11.462, 17.897, 21.03], [8.544, 17.172, 20.989], [16.557, 16.482, 21.014], [12.176, 20.82, 21.009], [9.276, 20.09, 21.002], [6.373, 19.368, 20.995], [14.581, 12.316, 23.278], [11.673, 11.589, 23.278], [8.765, 10.862, 23.278], [5.857, 10.135, 23.278], [15.308, 15.224, 23.278], [12.4, 14.497, 23.278], [9.492, 13.77, 23.278], [6.584, 13.043, 23.278], [16.035, 18.132, 23.278], [13.127, 17.405, 23.278], [10.219, 16.678, 23.278], [7.311, 15.951, 23.278], [13.854, 20.313, 23.278], [10.946, 19.586, 23.278], [8.038, 18.859, 23.278], [11.188, 13.286, 25.645], [8.28, 12.559, 25.645], [16.277, 11.832, 25.645], [13.369, 11.105, 25.645], [11.915, 16.194, 25.645], [9.007, 15.467, 25.645], [6.1, 14.74, 25.645], [14.096, 14.013, 25.645], [12.642, 19.102, 25.645], [9.734, 18.374, 25.645], [6.826, 17.648, 25.645], [14.823, 16.92, 25.645], [10.461, 10.378, 25.645], [7.554, 20.555, 25.645], [15.55, 19.828, 25.645]]}, "structure_relaxed_by_DFT": {"cell_angstrom": [[10.905, 0.0, 0.0], [0.0, 10.905, 0.0], [0.0, 0.0, 31.145]], "elements": ["O", "O", "O", "O", "O", "O", "O", "O", "Pb", "Pb", "Pb", "Pb", "W", "W", "W", "W", "O", "O", "O", "O", "O", "O", "O", "O", "O", "O", "O", "O", "O", "O", "O", "O", "Pb", "Pb", "Pb", "Pb", "W", "W", "W", "W", "O", "O", "O", "O", "O", "O", "O", "O", "O", "O", "O", "O", "O", "O", "O", "O", "Pb", "Pb", "Pb", "Pb", "W", "W", "W", "W", "O", "O", "O", "O", "O", "O", "O", "O", "O", "O", "O", "O", "O", "O", "O", "O", "Pb", "Pb", "Pb", "Pb", "W", "W", "W", "W", "O", "O", "O", "O", "O", "O", "O", "O", "Au", "Au", "Au", "Au", "Au", "Au", "Au", "Au", "Au", "Au", "Au", "Au", "Au", "Au", "Au", "Au", "Au", "Au", "Au", "Au", "Au", "Au", "Au", "Au", "Au", "Au", "Au", "Au", "Au", "Au", "Au", "Au", "Au", "Au", "Au", "Au", "Au", "Au", "Au", "Au", "Au", "Au", "Au", "Au", "Au", "Au", "Au", "Au", "Au", "Au", "Au", "Au", "Au", "Au", "Au", "Au", "Au", "Au", "Au", "Au"], "positions_angstrom": [[0.745, 4.11, 5.5], [0.745, 9.562, 5.5], [6.197, 4.11, 5.5], [6.197, 9.562, 5.5], [4.527, 1.806, 5.535], [4.527, 7.258, 5.535], [9.979, 1.806, 5.535], [9.979, 7.258, 5.535], [2.811, 0.134, 6.462], [2.811, 5.586, 6.462], [8.264, 0.134, 6.462], [8.264, 5.586, 6.462], [0.048, 2.879, 6.525], [0.048, 8.331, 6.525], [5.5, 2.879, 6.525], [5.5, 8.331, 6.525], [1.441, 1.945, 7.264], [1.441, 7.398, 7.264], [6.894, 1.945, 7.264], [6.894, 7.398, 7.264], [4.336, 3.741, 7.633], [4.336, 9.194, 7.633], [9.789, 3.741, 7.633], [9.789, 9.194, 7.633], [4.264, 0.895, 8.341], [4.264, 6.348, 8.341], [9.716, 0.895, 8.341], [9.716, 6.348, 8.341], [1.381, 4.74, 8.387], [1.381, 10.192, 8.387], [6.834, 4.74, 8.387], [6.834, 10.192, 8.387], [2.777, 2.765, 9.351], [2.777, 8.217, 9.351], [8.23, 2.765, 9.351], [8.23, 8.217, 9.351], [0.021, 10.901, 9.331], [0.021, 5.448, 9.331], [5.473, 10.901, 9.331], [5.473, 5.448, 9.331], [0.785, 1.264, 10.332], [0.785, 6.716, 10.332], [6.237, 1.264, 10.332], [6.237, 6.716, 10.332], [4.668, 4.189, 10.332], [4.668, 9.641, 10.332], [10.12, 4.189, 10.332], [10.12, 9.641, 10.332], [3.508, 1.169, 11.506], [3.486, 6.663, 11.44], [8.944, 1.221, 11.431], [8.955, 6.64, 11.51], [1.953, 4.241, 11.391], [1.927, 9.705, 11.425], [7.384, 4.233, 11.428], [7.402, 9.686, 11.385], [0.051, 2.736, 12.359], [0.032, 8.197, 12.376], [5.485, 2.726, 12.37], [5.502, 8.192, 12.352], [2.721, 10.86, 12.529], [2.729, 5.434, 12.466], [8.182, 10.889, 12.447], [8.169, 5.41, 12.514], [1.533, 0.947, 13.478], [1.51, 6.359, 13.433], [6.975, 0.894, 13.432], [6.967, 6.349, 13.485], [4.072, 4.651, 13.391], [4.06, 10.035, 13.44], [9.482, 4.6, 13.463], [9.513, 10.122, 13.393], [4.106, 1.834, 14.464], [4.161, 7.342, 14.393], [9.668, 1.95, 14.44], [9.583, 7.357, 14.522], [1.554, 3.711, 14.094], [1.611, 9.264, 14.108], [7.016, 3.732, 14.156], [6.988, 9.127, 14.106], [-0.028, 0.075, 15.423], [0.163, 5.646, 15.463], [5.591, 0.185, 15.464], [5.428, 5.489, 15.383], [2.665, 2.734, 15.146], [2.885, 8.426, 15.116], [8.34, 2.978, 15.158], [8.116, 8.219, 15.195], [1.674, 1.685, 16.169], [1.932, 7.402, 16.185], [7.484, 1.888, 16.239], [7.146, 7.126, 16.197], [3.344, 3.937, 16.231], [3.67, 9.599, 16.174], [9.037, 4.223, 16.202], [8.711, 9.466, 16.279], [11.224, 13.364, 18.682], [8.405, 12.537, 18.702], [16.274, 11.89, 18.62], [13.446, 11.151, 18.699], [11.915, 16.211, 18.649], [9.032, 15.535, 18.696], [6.121, 14.83, 18.669], [14.209, 14.108, 18.726], [12.623, 19.165, 18.708], [9.833, 18.393, 18.686], [6.863, 17.683, 18.701], [14.912, 17.028, 18.676], [10.608, 10.484, 18.634], [7.564, 20.655, 18.704], [15.624, 19.887, 18.688], [12.923, 12.856, 20.918], [10.006, 12.082, 20.934], [7.068, 11.39, 20.925], [15.089, 10.651, 20.933], [13.615, 15.77, 20.912], [10.718, 14.993, 20.933], [7.811, 14.271, 20.901], [15.838, 13.538, 20.93], [14.351, 18.657, 20.915], [11.46, 17.894, 20.948], [8.541, 17.197, 20.924], [16.541, 16.462, 20.945], [12.183, 20.826, 20.936], [9.285, 20.101, 20.892], [6.38, 19.375, 20.925], [14.575, 12.315, 23.148], [11.667, 11.588, 23.148], [8.759, 10.861, 23.148], [5.851, 10.134, 23.148], [15.302, 15.223, 23.148], [12.394, 14.496, 23.148], [9.486, 13.769, 23.148], [6.578, 13.042, 23.148], [16.029, 18.131, 23.148], [13.121, 17.404, 23.148], [10.213, 16.677, 23.148], [7.305, 15.95, 23.148], [13.848, 20.312, 23.148], [10.94, 19.585, 23.148], [8.032, 18.858, 23.148], [11.182, 13.284, 25.516], [8.274, 12.557, 25.516], [16.271, 11.83, 25.516], [13.363, 11.103, 25.516], [11.909, 16.192, 25.516], [9.001, 15.465, 25.516], [6.094, 14.738, 25.516], [14.09, 14.011, 25.516], [12.636, 19.1, 25.516], [9.728, 18.373, 25.516], [6.82, 17.646, 25.516], [14.817, 16.919, 25.516], [10.455, 10.376, 25.516], [7.548, 20.554, 25.516], [15.544, 19.827, 25.516]]}, "run_times": ["search of a film's placings with PET-MAD (156 atoms): 147 s on 16 vCPUs (Intel Xeon).", "r²SCAN+rVV10 relaxation of a slab, 5 runs (60 to 156 atoms): 135 to 2,027 s each on 16 vCPUs (AMD EPYC, Intel Xeon).", "r²SCAN+rVV10 levels of a slab (156 atoms): 190 s on 16 vCPUs (AMD EPYC)."]}